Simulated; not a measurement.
{"formula": "Cu2As2Se5", "space_group": "C2/m", "property": "one free layer's structure and bands, and the energy to peel it off the crystal", "method": {"name": "r²SCAN+rVV10", "program": "dft", "known_error": "In our tests its exfoliation energies lay within the wide scatter of measurements for three crystals and 35% under the one measurement for a fourth, and of gapless layers only graphene has been compared, whose work function it put 0.3 eV too low."}, "notes": ["The layer's values leave out spin–orbit coupling.", "The shortest contact between the crystal's layers is Se–Se.", "The layer was relaxed with about 14 Å of vacuum between its images, keeping its symmetry, and wasn't tested for distortions or unstable vibrations. Its cell is converged to about 0.3% by its stress, with any steps made between relaxations in fixed cells.", "The space group and the ground state are the bulk crystal's, as are the sizes of the errors in the later notes, though their warnings about the method hold for the layer too."], "structure": {"free_layer": {"layer_group_in_its_standard_setting": "p2/m11", "cell": {"a": 3.506, "b": 6.437, "gamma": 90.0}, "columns": ["element", "x", "y", "height_Å"], "atoms": [["Cu", 0.0, 0.5577, -1.73], ["Cu", 0.0, 0.4423, 1.73], ["As", 0.5, 0.021, -1.818], ["As", 0.5, 0.979, 1.818], ["Se", 0.5, 0.7062, -3.074], ["Se", 0.0, 0.2049, -3.036], ["Se", 0.5, 0.5, 0.0], ["Se", 0.0, 0.7951, 3.036], ["Se", 0.5, 0.2938, 3.074]], "relaxed_in": "r²SCAN+rVV10"}, "bulk_crystal": {"cell": {"a": 18.546, "b": 3.514, "c": 6.452, "beta": 99.22}, "sites": [["Cu", "4i", 0.4055, 0, 0.0147], ["As", "4i", 0.0973, 0, 0.5198], ["Se", "2a", 0, 0, 0], ["Se", "4i", 0.1667, 0, 0.8663], ["Se", "4i", 0.3355, 0, 0.6316]], "relaxed_in": "r²SCAN+rVV10", "starting_structure": "a calculated one from the Alexandria database"}}, "values": {"exfoliation_energy_meV_per_Å2": 20.6, "exfoliation_energy_meV_per_atom": 52, "layer_band_gap_eV": 0.0, "layer_states_at_fermi_level_per_eV_per_atom": 0.31, "layer_work_function_eV": 5.17, "layer_magnetic_order": "none", "layer_thickness_between_outermost_nuclei_Å": 6.15, "layer_strain_when_freed_percent": -0.2, "layer_spacing_in_the_crystal_Å": 9.15, "shortest_contact_between_layers_Å": 3.69}, "ground_state": {"method": "r²SCAN+rVV10", "program": "dft", "energy_above_hull_meV_per_atom": 72, "magnetic_order": "none"}, "run_times": {"this_property": ["r²SCAN+rVV10 single point, 12 runs (9 atoms): from 10 s (144 k-points, cell with vacuum) to 49 s (1,152 k-points) on 16 vCPUs (AMD EPYC), summing to 5.8 min.", "r²SCAN+rVV10 relaxation in a fixed cell, 4 runs (9 atoms, 144 k-points, cell with vacuum): from 21 s (6 steps) to 25 s (7 steps) on 16 vCPUs (AMD EPYC), summing to 92 s.", "r²SCAN+rVV10 single point with band energies (9 atoms, 144 k-points, bands at 146 k-points, cell with vacuum): 22 s on 16 vCPUs (AMD EPYC).", "Together these used 2.0 vCPU-hours."]}}